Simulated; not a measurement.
{"formula": "Ca3Mn(SO4)2(OH)6·3H2O", "space_group": "P6_3/mmc", "property": "relaxed structure and formation energy", "method": {"name": "r²SCAN+U (U = 1.7 eV on Mn)", "program": "dft", "known_error": "On oxides and halides with a U in our tests, it missed measured formation enthalpies by 0.03 eV per atom and volumes by 1% on average. Its competing phases and elements may have used any of our builds. Put on one zero, their energies agreed within 0.13 meV per atom in nine of ten, but about one magnetic run in fifty ended in another state."}, "notes": ["The hull is built from a list of measured and predicted phases of these elements, in the same method. Most of those were relaxed by a learned potential and then loosely by DFT, which in a few left the potential's cell as it was.", "The energies of the metals with a U, and of O₂, F₂ and Cl₂, each have a shift that is fitted to measured formation enthalpies.", "The formation energy leaves out zero-point energy, which matters with so much hydrogen.", "A label such as H1 counts that element's sites, in the structure's order.", "The crystal's relaxation began in space group P-62c with 70 atoms in the primitive cell, and ended within 0.03 Å of the higher symmetry of space group P6_3/mmc.", "In our tests on oxides, the gap in r²SCAN with a U missed measured ones by 0.5 eV on average, and was about as often too wide as too narrow.", "r²SCAN+U can choose the wrong magnetic order, or give one to a crystal that really has none."], "caution": "Some of these results are doubtful; see the notes after them.", "structure": {"cell": {"a": 8.484, "c": 10.794}, "sites": [["Ca", "6h", 0.1514, 0.3028, 0.25], ["Mn", "2a", 0, 0, 0], ["H", "12k", 0.156, 0.312, 0.5584], ["H", "12k", 0.4495, 0.899, 0.6808], ["S", "4f", "1/3", "2/3", 0.025], ["O", "4f", "1/3", "2/3", 0.6125], ["O", "6h", 0.5076, 0.0152, 0.25], ["O", "12k", 0.1017, 0.2034, 0.6105], ["O", "12k", 0.2381, 0.4762, 0.0683]], "relaxed_in": "r²SCAN+U (U = 1.7 eV on Mn)", "before_relaxation": {"source": "a measured one from the Crystallography Open Database", "space_group": "P-62c", "cell": {"a": 8.54, "c": 10.809}, "sites": [["Ca", "6h", 0.1514, 0.3035, 0.25], ["Mn", "2a", 0, 0, 0], ["H", "12i", 0.076, 0.521, 0.693], ["H", "12i", 0.125, 0.289, 0.576], ["S", "4f", "1/3", "2/3", 0.0254], ["O", "4f", "1/3", "2/3", 0.6115], ["O", "6h", 0.5006, 0.0153, 0.25], ["O", "12i", 0.0966, 0.2021, 0.6107], ["O", "12i", 0.2365, 0.4784, 0.0689]]}}, "values": {"formation_energy_eV_per_atom": -1.798, "energy_above_hull_meV_per_atom": 0, "band_gap_eV": 3.31, "gap_is_direct": false, "least_direct_gap_eV": 3.35, "density_g_per_cm3": 2.58, "volume_Å3_per_atom": 9.61, "magnetic_order": "antiferromagnetic", "kind_of_order_is_decided_in_this_method": false, "net_moment_μB_per_formula_unit": 0.0, "dimensions_of_bonding": 3, "is_polar": false, "nearest_neighbours_Å": {"H–O": 0.98, "S–O": 1.48, "Mn–O": 1.91, "Ca–O": 2.34}, "neighbours": {"Ca": "8 O (2 at 2.34, 4 at 2.47 and 2 at 2.62 Å) [CaO₈ square antiprism]", "Mn": "6 O at 1.91 Å [MnO₆ octahedron, angles 85 to 95°]", "H1 and H2": "1 O at 0.98 Å, facing 1 O at 1.82 to 1.86 Å (O–H···O 154 to 167°)", "S": "4 O at 1.48 Å", "O1": "1 S at 1.48 Å", "O2": "2 H at 0.98 Å (100° apart) and 2 Ca at 2.62 Å (Ca–O–Ca 124°)", "O3": "1 H at 0.98 Å, 1 Mn at 1.91 Å and 2 Ca at 2.47 Å", "O4": "1 S at 1.48 Å and 1 Ca at 2.34 Å"}, "shortest_distances_of_other_pairs_Å": {"Ca–Mn": 3.5, "Ca–Ca": 3.85}, "lowest_mixture_of_other_formulas": [{"formula": "H2O", "space_group": "Cmc2_1", "share_of_atoms": 0.486, "formation_energy_eV_per_atom": -1.094, "structure_is_from": "the Materials Project"}, {"formula": "CaSO4", "space_group": "Cmcm", "share_of_atoms": 0.343, "formation_energy_eV_per_atom": -2.49, "structure_is_from": "the Materials Project"}, {"formula": "Ca2Mn3O8", "space_group": "C2/m", "share_of_atoms": 0.124, "formation_energy_eV_per_atom": -2.432, "structure_is_from": "the Materials Project"}, {"formula": "Ca(OH)2", "space_group": "P-3m1", "share_of_atoms": 0.048, "formation_energy_eV_per_atom": -2.077, "structure_is_from": "the Materials Project"}], "energy_above_that_mixture_meV_per_atom": -13}, "measured": ["The calculation began from the structure of COD 2230974 (Barkley et al., Acta Crystallographica E, 2011, doi:10.1107/S1600536811030911).", "Measured on Ca3Mn(SO4)2(OH)6(H2O)3 (despujolsite, P-62c): density 2.46 g/cm³.", "Measured on Ca3Mn(SO4)2(OH)6(H2O)3 (despujolsite, P-62c): density 2.54 g/cm³ (X-ray density from cell).", "Measured on Ca3Mn(SO4)2(OH)6(H2O)3 (despujolsite, P-62c): density 2.46 g/cm³ (measured specific gravity).", "Measured on Ca3MnH12S2O17 (P-62c): volume 9.75 Å³/atom (293 K, diffraction)."], "notes_on_the_results": {"notes": ["DFT reaches this structure both by itself and after a learned potential has taken the relaxation's first steps. No distortion of lower symmetry was looked for, except any that an order of spins or orbitals brings, so the crystal may be unstable against one.", "The lowest orders that were compared lie within 1 meV per magnetic atom of each other, so in this method the crystal would order only below about 10 K, if at all, unless other pairs of spins couple more strongly.", "Through its 8 O, Ca shares edges with 2 Ca and 2 Mn, and corners with 2 Ca and 2 S. Through its 6 O, Mn shares edges with 6 Ca. Through its 4 O, S shares corners with 3 Ca.", "The formation energy is relative to fcc Ca, Mn's fitted energy, H₂ molecules, orthorhombic S₈ and O₂'s fitted energy.", "No other structure of this formula was found to lie lower.", "The magnetic order is undecided, since the lowest states are too close to rank with confidence.", "The gap depends on the order: in r²SCAN+U and on the same k-points, another state, with a net moment of 3.0 μB per formula unit, has a gap that is 0.18 eV narrower.", "Occupations of the d shells' natural orbitals, out of 1 for each spin, with U = 1.7 eV on Mn: Mn, majority 0.99 × 3, 0.49 × 2 and minority 0.33 × 2, 0.12 × 2, 0.06.", "The band gap is indirect, from Γ to M. The least direct gap lies at Γ."]}, "run_times": {"relaxation_and_ground_state": ["The learned potential PET-OMat, first guess at the structure, which DFT may not use (70 atoms): 12 s on 4 vCPUs (AMD EPYC).", "r²SCAN+U single point, 13 runs (spin-polarised): from 12 s (70 atoms, 3×3×3 k-mesh, light settings) to 95 s (140 atoms, 32 k-points, light settings) on 16 vCPUs, summing to 6.7 min.", "r²SCAN+U relaxation, 5 runs (spin-polarised): from 47 s (70 atoms, 18 k-points, 9 steps) to 2.5 min (140 atoms, 36 k-points, 2 steps) on 16 vCPUs (AMD EPYC), summing to 7.6 min.", "r²SCAN+U single point (70 atoms, 3×3×3 k-mesh, light settings): 23 s on 16 vCPUs (AMD EPYC).", "r²SCAN+U single point with band energies, 2 runs (70 atoms, 100 k-points, spin-polarised): 41 s (bands at 26 k-points) and 62 s (bands at 35 k-points) on 16 vCPUs (AMD EPYC).", "Together these used 4.4 vCPU-hours."]}}